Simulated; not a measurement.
{"formula": "Mg4TiTa3N8", "space_group": "R-3m", "property": "plasma frequency and Fermi velocity", "method": {"name": "r²SCAN", "program": "The DFT code and BoltzTraP2 26.3.1", "known_error": "In our tests on 28 metals, its plasma frequencies missed the measured ones by 13% in the median and were mostly too high, most of all in the magnets Fe and FeSn, at 1.7 and 2.6 times the measured."}, "notes": ["BoltzTraP2 interpolated the bands from 344 irreducible k-points. The sums over the Fermi surface are at 300 K, without spin–orbit coupling. The plasma frequency is Drude's, unscreened. All electrons are taken to have one mean free path λ, which isn't calculated. Correlations that make electrons heavier are left out."], "values": {"plasma_frequency_eV": 4.85, "rms_fermi_velocity_1e5_m_per_s": 6.08, "resistivity_times_mean_free_path_1e-16_ohm_m2": 13.2, "lowest_plasma_frequency_eV": 2.81, "highest_plasma_frequency_eV": 5.6, "resistivity_times_mean_free_path_along_best_axis_1e-16_ohm_m2": 10.0, "resistivity_times_mean_free_path_along_worst_axis_1e-16_ohm_m2": 36.1}, "structure": {"cell": {"a": 6.082, "c": 15.349}, "sites": [["Mg", "3a", 0, 0, 0], ["Mg", "9e", 0.5, 0, 0], ["Ti", "3b", 0, 0, 0.5], ["Ta", "9d", 0.5, 0, 0.5], ["N", "6c", 0, 0, 0.2479], ["N", "18h", 0.1666, 0.8334, 0.0871]], "relaxed_in": "r²SCAN", "starting_structure": "a calculated one from the Alexandria database"}, "ground_state": {"method": "r²SCAN", "program": "dft", "energy_above_hull_meV_per_atom": 62, "magnetic_order": "none"}, "notes_on_the_results": {"notes": ["The plasma frequency is 5.60 eV in the ab plane and 2.81 along c, with a root mean square of 4.85. On their own k-mesh, these sums have 0.25 states per eV and atom at the Fermi level.", "The resistivity times λ is 10.0 × 10⁻¹⁶ Ω m² in the ab plane and 36.1 along c, with a harmonic mean of 13.2."]}, "run_times": {"this_property": ["r²SCAN single point with band energies, 5 runs (16 atoms, 7×7×7 k-mesh): from 6 s (bands at 55 k-points) to 19 s (bands at 320 k-points) on 16 vCPUs (AMD EPYC), summing to 66 s.", "BoltzTraP2, band interpolation and Boltzmann transport, 3 runs (16 atoms, 5 bands): from 5 s (146 irreducible k-points) to 6 s (344 irreducible k-points) on 4 vCPUs (AMD EPYC), summing to 17 s.", "Together these used 19 vCPU-minutes."]}}